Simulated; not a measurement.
{"formula": "Sr2MnTeO6", "space_group": "I4/m", "property": "surface energy and band edges", "of": {"face": "(1 2 1)", "termination": "half a plane of Te, with SrO at 0.59 Å beneath it as cut"}, "method": {"name": "r²SCAN+U (U = 1.7 eV on Mn) on a slab, with HSE06 for the band edges that are marked so", "program": "dft", "known_error": "Magnets with a gap are untested, and on ten faces of other crystals ionisation energies were on average 0.8 eV too low in r²SCAN and 0.4 eV off in HSE06, and up to 1.7 and 1.1 too low. No slab in those tests had a U."}, "notes": ["The slab was started in the crystal's magnetic order, and no other was tried at the face.", "The band edges are the crystal's own, and leave out the face's states in the gap.", "The moments are sizes, for each element's outermost atoms, however deep those lie. Each is within a sphere whose radius is about 0.4 of its atom's shortest bond, so a change in that bond at the face changes the value by that alone.", "The cut leaves half of one plane on each side, and a face that ends in a whole plane can have very different values.", "The cut breaks 26.0 Sr–O (2.61 to 3.12 Å), 5.6 Te–O (1.93 Å) and 3.7 Mn–O (2.13 Å) bonds per nm², for the two new faces together.", "With a U, the d or f electrons at a face may have several states, and no other was sought.", "The slab is bare and stoichiometric. A learned potential (PET-OMat) chose its cut and starting positions, from which r²SCAN+U relaxed it, with its middle held. A reconstruction may have been missed.", "The values leave out spin–orbit coupling.", "The remaining notes are on the crystal's structure and ground state.", "In our tests on oxides of divalent Mn or Ni, the gap in r²SCAN with a U was mostly too narrow, by up to 1.8 eV.", "r²SCAN+U can choose the wrong magnetic order, or give one to a crystal that really has none."], "caution": "Some of these results are doubtful; see the notes after them.", "values": {"surface_energy_J_per_m2": 1.11, "ionisation_energy_eV": 3.74, "electron_affinity_eV": 2.05, "ionisation_energy_hse06_eV": 4.2, "electron_affinity_hse06_eV": 1.72, "gap_at_face_eV": 0.77, "filled_surface_states_above_valence_top_eV": 0.38, "empty_surface_states_below_conduction_bottom_eV": 0.54, "tensile_surface_stress_averaged_over_directions_N_per_m": 1.2, "outer_atoms_move_out_from_slab_middle_A": {"Te": 0.18}, "moment_within_spheres_of_topmost_atoms_μB": {"Mn": 3.09}, "their_moment_within_spheres_in_the_crystal_μB": {"Mn": 4.18}}, "structure": {"cell": {"a": 5.651, "c": 8.146}, "sites": [["Sr", "4d", 0, 0.5, 0.25], ["Mn", "2a", 0, 0, 0], ["Te", "2b", 0, 0, 0.5], ["O", "4e", 0, 0, 0.2627], ["O", "8h", 0.2168, 0.3093, 0]], "relaxed_in": "r²SCAN+U (U = 1.7 eV on Mn)", "starting_structure": "a calculated one from the Open Quantum Materials Database", "slab": {"atoms": 160, "thickness_A": 19.3, "surface_cell": {"a": 9.91, "b": 11.41, "gamma": 107.7}}}, "ground_state": {"method": "r²SCAN+U", "program": "dft", "energy_above_hull_meV_per_atom": 0, "magnetic_order": "antiferromagnetic"}, "notes_on_the_results": {"notes": ["Relaxing moves O atoms by up to 1.4 Å, so the values are of a face that has rearranged, and may no longer end as it was cut.", "Another cut of this face, which the learned potential puts about as low or lower, wasn't calculated to the end or failed a check."]}, "run_times": {"this_property": ["The learned potential PET-OMat, first guess at the structure, which DFT may not use (20 atoms): 10 s on 4 vCPUs (AMD EPYC).", "The learned potential PET-OMat, screening and relaxations of candidate slabs, 4 runs: from 3.2 min (at most 96 atoms, 1 face) to 14 min (at most 200 atoms, 7 faces) on 16 vCPUs (AMD EPYC), summing to 26 min.", "r²SCAN+U relaxation in a fixed cell, 8 runs (spin-polarised, cell with vacuum): from 70 s (60 atoms, 6 k-points, 6 steps) to 9.0 min (160 atoms, 6 k-points, 7 steps) on 16 vCPUs, summing to 29 min.", "r²SCAN+U single point, 17 runs (spin-polarised): from 19 s (40 atoms, 80 k-points) to 7.5 min (160 atoms, 9 k-points, cell with vacuum) on 16 vCPUs, summing to 40 min.", "r²SCAN+U single point, 3 runs (20 atoms, spin-polarised): from 17 s (48 k-points) to 33 s (60 k-points) on 4 vCPUs (AMD EPYC), summing to 79 s.", "r²SCAN+U single point with band energies, 4 runs (spin-polarised, cell with vacuum): from 7.2 min (100 atoms, 12 k-points, bands at 22 k-points) to 14 min (160 atoms, 9 k-points, bands at 14 k-points) on 16 vCPUs (AMD EPYC), summing to 42 min.", "r²SCAN+U single point with band energies (20 atoms, 32 k-points, bands at 1 k-point, spin-polarised): 18 s on 4 vCPUs (AMD EPYC).", "HSE06 single point (20 atoms, 32 k-points, spin-polarised): 24 s on 16 vCPUs (AMD EPYC).", "HSE06 single point, 4 runs (spin-polarised, cell with vacuum): from 4.0 min (60 atoms, 6 k-points) to 15 min (80 atoms, 9 k-points) on 16 vCPUs, summing to 41 min.", "Together these used 48 vCPU-hours.", "These runs were for 5 cuts of its faces together."]}}